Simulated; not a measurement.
{"formula": "Ca4YTe5", "space_group": "I4/mmm", "property": "orbital make-up of the electronic states", "method": {"name": "r²SCAN+rVV10, with Löwdin's projections of the states", "program": "our DFT code", "known_error": "In our tests on 61 crystals, our DFT code and VASP agreed within 0.05 eV on a centre and 1 point on a share nine times in ten, but another choice of orbitals often changes a share by 10 to 60% of itself, and typically moves a centre by 0.1 eV, or by 0.3 for an early metal's d and 0.7 for a metal's p."}, "notes": ["Our DFT code projects the states on free atoms' orbitals, made orthogonal by Löwdin's method, and our own script averages over energy, so counts and shares are approximate.", "A shell's centre is the mean energy of the middle 80% of its filled states, over all its element's atoms, and its marks are the means around their 10% and 90% points. Its count includes its share of the bonds, so a formally empty shell has one too.", "Energies are from the Fermi level, and states are counted down to −17 eV. A shell may have gaps between its marks, so its centre is a mean and needn't be a level. Weight in a distant band can pull a mark far out, and the centre too.", "Densities of states are of both spins, and are converged to about 5%, except beside narrow peaks and in dips. Those at the Fermi level are averaged over about 0.1 eV, so beside a steep edge they take in its tail.", "The rest of the states lies in shells that aren't named, such as most elements' outer s, or in no orbital, as between the atoms. Most metals' empty p shells aren't projected on, so their neighbours' counts and shares take in part of that weight.", "The empty d shell of Ca is projected on for the shares, and not for the counts.", "The d shells of Ca and Y are wide enough to take in part of the neighbours' states, so their weight in the filled states and at the Fermi level can be too high.", "These states are calculated without spin–orbit coupling, which would split Te 5p."], "values": {"filled_shells": {"Y 4d": {"electrons_per_atom": 2.2, "centre_eV": null, "lower_mark_eV": null, "upper_mark_eV": -0.2}, "Te 5s": {"electrons_per_atom": 1.8, "centre_eV": -12.3, "lower_mark_eV": -12.8, "upper_mark_eV": -12.0}, "Te 5p": {"electrons_per_atom": 5.2, "centre_eV": -3.88, "lower_mark_eV": -5.1, "upper_mark_eV": -3.0}}, "states_at_the_fermi_level_per_eV_per_atom": 0.19, "mean_states_per_eV_per_atom_in_ranges_from_the_fermi_level": {"−1.5 to 0 eV": 0.067, "−0.3 to 0 eV": 0.17, "0 to 0.3 eV": 0.22, "0 to 1.5 eV": 0.52}, "shares_at_the_fermi_level_percent": {"Y 4d": 54, "Ca 3d": 31, "Te 5p": 7, "the rest": 8}, "states_at_the_fermi_level_per_eV_per_atom_of_its_element": {"Ca 3d": 0.14, "Y 4d": 1.02, "Te 5s": 0.001, "Te 5p": 0.027}}, "structure": {"cell": {"a": 4.44, "c": 31.534}, "sites": [["Ca", "4e", 0, 0, 0.1996], ["Ca", "4e", 0, 0, 0.4004], ["Y", "2a", 0, 0, 0], ["Te", "2b", 0, 0, 0.5], ["Te", "4e", 0, 0, 0.0983], ["Te", "4e", 0, 0, 0.3004]], "relaxed_in": "r²SCAN+rVV10", "starting_structure": "a calculated one from the Alexandria database"}, "ground_state": {"method": "r²SCAN+rVV10", "program": "our DFT code", "energy_above_hull_meV_per_atom": 15, "magnetic_order": "none"}, "notes_on_the_results": {"notes": ["Part of Y 4d lies far down, among the s bands, which pull its lower mark down to −9.2 eV, and can pull its centre too, which comes out at −3.39 eV, so neither is given as a value.", "Within 1.5 eV of the Fermi level the density of states, per eV and atom and averaged over about 0.1 eV, is highest (0.96) at +1.40 eV. Unaveraged, it is under 0.002, as in a gap or a very light band, from about −2.08 to −1.23 eV."]}, "run_times": {"this_property": ["Our DFT code, r²SCAN+rVV10 single point with density of states, 2 runs (10 atoms, 8×8×8 k-mesh, 15×15×15 k-mesh for the density of states): 46 to 62 s each on 16 vCPUs (AMD EPYC).", "Of these, the runs added for the analysis of the shells (methods run: r²SCAN+rVV10) used 12 vCPU-minutes.", "Of these, the runs added for the analysis of the Fermi level (methods run: r²SCAN+rVV10) used 17 vCPU-minutes.", "A calculation may also rest on runs that weren't added for it."]}}